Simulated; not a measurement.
{"formula": "LaAl2Ge2", "space_group": "I4/mmm", "property": "orbital make-up of the electronic states", "method": {"name": "r²SCAN, with Löwdin's projections of the states", "program": "our DFT code", "known_error": "In our tests on 61 crystals, our DFT code and VASP agreed within 0.05 eV on a centre and 1 point on a share nine times in ten, but another choice of orbitals often changes a share by 10 to 60% of itself, and typically moves a centre by 0.1 eV, or by 0.3 for an early metal's d and 0.7 for a metal's p."}, "notes": ["Our DFT code projects the states on free atoms' orbitals, made orthogonal by Löwdin's method, and our own script averages over energy, so counts and shares are approximate.", "A shell's centre is the mean energy of the middle 80% of its filled states, over all its element's atoms, and its marks are the means around their 10% and 90% points. Its count includes its share of the bonds, so a formally empty shell has one too.", "Energies are from the Fermi level, and states are counted down to −12 eV, or −17 for La 5d, Al 3p, Ge 4s and Ge 4p. A shell may have gaps between its marks, so its centre is a mean and needn't be a level. Weight in a distant band can pull a mark far out, and the centre too.", "Densities of states are of both spins, and are converged to about 5%, except beside narrow peaks and in dips. Those at the Fermi level are averaged over about 0.1 eV, so beside a steep edge they take in its tail.", "The rest of the states lies in shells that aren't named, such as most elements' outer s, or in no orbital, as between the atoms. Most metals' empty p shells aren't projected on, so their neighbours' counts and shares take in part of that weight.", "The d shell of La is wide enough to take in part of the neighbours' states, so its weight in the filled states and at the Fermi level can be too high.", "The f shell of La is empty in the free atom, so its count is mixed in from other states, and its weight in the filled states and at the Fermi level depends much on the projection."], "values": {"filled_shells": {"La 5d": {"electrons_per_atom": 2.2, "centre_eV": -2.9, "lower_mark_eV": -8.2, "upper_mark_eV": -0.3}, "La 4f": {"electrons_per_atom": 0.2, "centre_eV": -1.75, "lower_mark_eV": -5.1, "upper_mark_eV": -0.2}, "Al 3p": {"electrons_per_atom": 1.9, "centre_eV": -5.43, "lower_mark_eV": -10.6, "upper_mark_eV": -1.8}, "Ge 4s": {"electrons_per_atom": 1.3, "centre_eV": -8.95, "lower_mark_eV": -11.4, "upper_mark_eV": -3.0}, "Ge 4p": {"electrons_per_atom": 2.9, "centre_eV": -3.77, "lower_mark_eV": -6.8, "upper_mark_eV": -1.2}}, "states_at_the_fermi_level_per_eV_per_atom": 0.38, "mean_states_per_eV_per_atom_in_ranges_from_the_fermi_level": {"−1.5 to 0 eV": 0.28, "−0.3 to 0 eV": 0.32, "0 to 0.3 eV": 0.42, "0 to 1.5 eV": 0.9}, "shares_at_the_fermi_level_percent": {"La 5d": 42, "Ge 4p": 21, "Al 3p": 13, "La 4f": 7, "Ge 4s": 5, "the rest": 13}, "states_at_the_fermi_level_per_eV_per_atom_of_its_element": {"La 5d": 0.78, "La 4f": 0.14, "Al 3p": 0.12, "Ge 4s": 0.043, "Ge 4p": 0.2}}, "structure": {"cell": {"a": 4.101, "c": 12.254}, "sites": [["La", "2a", 0, 0, 0], ["Al", "4d", 0, 0.5, 0.25], ["Ge", "4e", 0, 0, 0.3784]], "relaxed_in": "r²SCAN", "starting_structure": "a calculated one from the Alexandria database"}, "ground_state": {"method": "r²SCAN", "program": "our DFT code", "energy_above_hull_meV_per_atom": 99, "magnetic_order": "none"}, "notes_on_the_results": {"notes": ["Within 1.5 eV of the Fermi level the density of states, per eV and atom and averaged over about 0.1 eV, is highest (1.99) at the upper end of that range. Within 1.5 eV of the Fermi level it is lowest (0.23) at −0.80 eV.", "The remaining notes are on the crystal's structure and ground state.", "The crystal lies 99 meV per atom above another structure of this formula, a measured one (COD 1537015) in space group P-3m1."]}, "run_times": {"this_property": ["Our DFT code, r²SCAN single point with density of states (5 atoms, 9×9×9 k-mesh, 17×17×17 k-mesh for the density of states): 6 s on 16 vCPUs (AMD EPYC)."]}}